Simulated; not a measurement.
{"formula": "SrIr2CuGa4", "space_group": "R-3m", "property": "electric field gradients and quadrupole couplings", "method": {"name": "r²SCAN", "program": "dft", "known_error": "These runs use's own PAW data, which differ from the ground state's."}, "notes": ["The gradients are for atoms at rest. Vzz is the tensor's principal value of largest size. A coupling is the size of eQVzz/h, for the isotope's tabulated quadrupole moment Q (Stone, IAEA, INDC(NDS)-0833, 2021). A site's number counts its element's sites in the structure's order.", "Spin–orbit coupling is left out, which can move the gradients at and beside Ir. In our tests it moved some heavy elements' by next to nothing, and Bi's in Bi₂Se₃ by over half."], "caution": "Some of these results are doubtful; see the notes after them.", "values": {"sites": {"Sr": {"Vzz_1e21_V_per_m2": 0.99, "asymmetry": 0.0, "isotope": "87Sr", "quadrupole_coupling_size_MHz": 7.29, "highest_NQR_line_MHz": 1.22}, "Ir": {"Vzz_1e21_V_per_m2": 6.27, "asymmetry": 0.0, "Vzz_axis": "along c (towards a neighbouring Ga)", "isotope": "191Ir", "quadrupole_coupling_size_MHz": 124, "highest_NQR_line_MHz": 61.9}, "Cu": {"Vzz_1e21_V_per_m2": 0.39, "asymmetry": 0.0, "isotope": "63Cu", "quadrupole_coupling_size_MHz": 2.07, "highest_NQR_line_MHz": 1.03}, "Ga1": {"Vzz_1e21_V_per_m2": 2.9, "asymmetry": 0.0, "isotope": "69Ga", "quadrupole_coupling_size_MHz": 12.0, "highest_NQR_line_MHz": 5.99}, "Ga2": {"Vzz_1e21_V_per_m2": null}}}, "structure": {"cell": {"a": 4.238, "c": 27.689}, "sites": [["Sr", "3a", 0, 0, 0], ["Ir", "6c", 0, 0, 0.2249], ["Cu", "3b", 0, 0, 0.5], ["Ga", "6c", 0, 0, 0.1322], ["Ga", "6c", 0, 0, 0.4076]], "relaxed_in": "r²SCAN", "starting_structure": "a calculated one from the Alexandria database"}, "ground_state": {"method": "r²SCAN", "program": "dft", "energy_above_hull_meV_per_atom": 103, "magnetic_order": "none"}, "notes_on_the_results": {"notes": ["In 10²¹ V/m², Vzz comes out as −0.28 (asymmetry 0.00) at Ga2. That isn't given as a value, since it changes much with the k-points.", "At Ir, a coarser mesh of k-points changes the gradient by 6%.", "By Löwdin's projections in the DFT code, Ir's d orbitals hold 8.18 electrons, and dxy + dx²−y² − (dxz + dyz)/2 − dz² is −0.05, with z along the axis of Vzz. These counts move charge from anions to cations, so they compare only between sites with like neighbours, and to about 0.03 electron. A positive imbalance makes Vzz more positive, but uneven p orbitals, which aren't counted, often outweigh it.", "The gradient at Ir is less sure than the known error says.", "At Sr, Cu and Ga1, a coarser mesh of k-points may change the gradient by up to a quarter, or by 0.04 × 10²¹ V/m² where it is small."]}, "run_times": {"this_property": ["r²SCAN single point with electric field gradients (8 atoms, 3,267 k-points): 2.5 min on 4 vCPUs (Intel Xeon).", "r²SCAN single point with electric field gradients on a coarser k-mesh as a check (8 atoms, 1,350 k-points): 32 s on 4 vCPUs (Intel Xeon).", "r²SCAN single point (8 atoms, 722 k-points): 28 s on 4 vCPUs (Intel Xeon).", "Together these used 14 vCPU-minutes."]}}